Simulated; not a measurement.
{"formula": "SrSiO3", "space_group": "Pm-3m", "property": "elastic stiffness", "method": {"name": "r²SCAN, from the stresses under strains of about 1% with the atoms relaxed, at 0 K", "program": "dft", "known_error": "In our tests of r²SCAN on semiconductors and insulators without moments, the bulk modulus was typically 6% from the measured one (167 crystals), and the shear modulus 4%, mostly too high (57)."}, "notes": ["The constants are the independent ones, in Voigt's notation.", "The first three moduli are a polycrystal's, as Hill's means of Reuss's and Voigt's bounds, and they give the sound speeds and the Debye temperature. The hydrostatic bulk modulus is a single crystal's, in the limit of zero pressure. The minimum conductivity is Cahill's estimate of what vibrations alone would carry in the same solid fully disordered, at high temperature, and isn't the crystal's.", "An elastically stable crystal can still have unstable vibrations.", "The remaining notes are on the crystal's structure and ground state.", "The gap in r²SCAN is typically 20 to 30% too narrow, by our tests."], "caution": "The crystal's structure or ground state is in some doubt; see the notes after the results.", "structure": {"cell": {"a": 3.658}, "sites": [["Sr", "1a", 0, 0, 0], ["Si", "1b", 0.5, 0.5, 0.5], ["O", "3c", 0, 0.5, 0.5]], "relaxed_in": "r²SCAN", "starting_structure": "a calculated one from the Materials Project"}, "values": {"bulk_modulus_GPa": 229, "shear_modulus_GPa": 164, "young_modulus_GPa": 397, "poisson_ratio": 0.21, "elastically_stable": true, "elastic_constants_GPa": {"C11": 354, "C12": 167, "C44": 239}, "density_g_per_cm3": 5.55, "hydrostatic_bulk_modulus_GPa": 229, "bulk_modulus_bounds_GPa": [229, 229], "shear_modulus_bounds_GPa": [147, 180], "universal_anisotropy_index": 1.1, "bulk_over_shear_modulus": 1.4, "young_moduli_along_x_y_z_GPa": [247, 247, 247], "linear_compressibilities_along_x_y_z_per_TPa": [1.45, 1.45, 1.45], "longitudinal_sound_speed_km_per_s": 8.98, "transverse_sound_speed_km_per_s": 5.43, "mean_sound_speed_km_per_s": 6.0, "debye_temperature_K": 835, "minimum_lattice_thermal_conductivity_W_per_m_K": 2.4}, "measured": ["Measured: bulk modulus 211 GPa (diamond-anvil cell P-V data).", "Measured on SrSiO3 (monoclinic, C2/c): density 3.65 g/cm³.", "Measured on SrSiO3 (hexagonal Sr3Si3O9): density 3.65 g/cm³ (single crystal)."], "ground_state": {"method": "r²SCAN", "program": "dft", "energy_above_hull_meV_per_atom": 278, "magnetic_order": "none"}, "notes_on_the_results": {"notes": ["The remaining notes are on the crystal's structure and ground state.", "The crystal lies 278 meV per atom above another structure of this formula, a measured one (COD 2006166) in space group C2/c."]}, "run_times": {"this_property": ["r²SCAN relaxation in a fixed cell for the elastic constants, 2 runs (5 atoms, 500 k-points, 1 step): 4 to 5 s each on 4 vCPUs (Intel Xeon 6975P-C)."]}}